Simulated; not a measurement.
{"formula": "PbSe", "space_group": "Fm-3m", "property": "a dopant's or impurity's charge states, levels and formation energy", "of": {"defect": "Fe on Pb's site"}, "series": ["Guests on Pb's site in PbSe (Fm-3m)", "Fe on Pb's site in different crystals"], "results": {"r²SCAN+rVV10": {"method": {"name": "r²SCAN+rVV10 supercell at one k-point, searched from several starting structures in PBEsol, corrected for its size, and set against HSE06's band edges, with the energies of the states that are stable or nearly so from a larger supercell of 128 atoms", "program": "VASP 6.6.1 for the supercells and the alignment of the band edges, and our DFT code for the host's permittivities, gap in HSE06 and competing phases, with our own scripts for the search, the relaxations and the size correction", "known_error": "As it's run here, against 45 measured levels of 3d metals on a site (19 in Si or Ge), this method was 0.21 eV off on average, or 17% of the gap (101% at worst), and mostly too high, where guessing mid-gap is 24% off. Any that it didn't find in the gap (8) count as at its edge. That missed our pass mark, since it often mistook the change from one guest to another. As it's run here, 30 levels of 3d metals were 0.19 eV from measured ones on average, or 22% of their mean depth, and mostly too high. Any that it didn't find in the gap (1) count as at its edge. For impurities of all sorts it missed our pass mark in Ge, since it lacked over a fifth of the levels and it often mistook the change from one guest to another: 29 levels were 24% of the gap off on average, and mostly too high. The tests of the method as it's run here weren't blind: the calculation, and our rules for which values count, were refined after results on those cases had been seen, though nothing was fitted to them. With earlier builds and no larger supercell, a blind test passed our mark on 28 levels of Ti to Cu, nearly all in tetrahedral semiconductors, whose depths were 0.18 eV from measured ones on average (21% of the mean depth), though both in gaps of over 3.5 eV were 0.8 eV too high. Formation energies were checked only for 8 interstitial 3d metals in Si, and were 0.43 eV (16%) from measured ones on average, and mostly too low.", "formation_energies": "They are VASP's, all lowered by 0.03 eV, which is our DFT code's difference from it on single points at a charge of 0, each with its own elements. That is because VASP's PAW files here are lighter."}, "values": {"host_band_gap_in_HSE06_eV": 0.72, "stable_charges": [1, 0], "transition_levels": [{"charges": "+1/0", "above_valence_band_eV": 0.19, "below_conduction_band_eV": 0.53}], "formation_energy_with_fermi_level_at_valence_band_top_eV": {"+1": 0.85, "0": 1.04}, "formation_energy_with_fermi_level_in_mid_gap_eV": 1.04, "growth_for_these_energies": {"favours_the_defect": "most", "chemical_potentials_from_elements_at_0_K_eV": {"Fe": 0.0, "Pb": -0.55}, "in_equilibrium_with": ["solid FeSe from the Materials Project"]}, "unpaired_electrons": {"+1": 5, "0": 4}, "capture_of_a_carrier": {"charge_before": 1, "captures": "electron", "zero_phonon_line_eV": 0.53, "relaxation_energy_eV": 0.22, "mean_phonon_energy_meV": 16, "huang_rhys_factor": 14.1, "classical_barrier_to_nonradiative_capture_eV": 0.11, "emission_peak_if_radiative_eV": 0.31, "emission_width_at_300_K_eV": 0.25}}, "bader_charges": {"method": "Bader's partition of r²SCAN+rVV10's density in our DFT code, on VASP's structures and spins, in units of e. They are usually much smaller than formal charges.", "by_the_cell's_charge": {"+1": {"guest": 1.12, "atom_that_it_replaces": 0.96, "nearest_neighbours": [{"element": "Se", "count": 4, "mean_charge": -0.91, "in_the_perfect_crystal": -0.96}]}, "0": {"guest": 0.99, "atom_that_it_replaces": 0.96, "nearest_neighbours": [{"element": "Se", "count": 4, "mean_charge": -0.96, "in_the_perfect_crystal": -0.96}]}}}, "second_code": {"method": "Our DFT code repeated the stable states in r²SCAN+rVV10 as single points on VASP's structures and spins, with its own PAW files and its own energies of the elements. It then searched each for a lower electronic state, with the spin free and the atoms held. The structures, the band edges, any change in a larger supercell and any hydrogen-like estimate are taken from the first calculation, so those aren't checked.", "levels_above_valence_band": {"(+1/0)": {"VASP_eV": 0.19, "dft_eV": 0.18, "difference_as_percent_of_the_gap": -1.8}}, "formation_energy_from_the_elements_in_mid_gap": {"VASP_eV": 1.62, "dft_eV": 1.59, "difference_as_percent": -1.9}, "search_by_charge": {"+1": "It found no state more than 0.05 eV lower.", "0": "It found no state more than 0.05 eV lower."}}}, "HSE06": {"method": {"name": "HSE06 supercell at one k-point, with the atoms relaxed from where r²SCAN+rVV10 left them after a search in PBEsol, and also from where the other hybrid did, and corrected for its size, with r²SCAN+rVV10's changes of energy in a larger supercell of 128 atoms", "program": "Our DFT code, after the semilocal runs in VASP 6.6.1, with our own scripts for the search, the relaxations and the size correction", "known_error": "As it's run here, against 45 measured levels of 3d metals on a site (19 in Si or Ge), this method was 0.18 eV off on average, or 16% of the gap (101% at worst), where guessing mid-gap is 24% off. Any that it didn't find in the gap (7) count as at its edge. That missed our pass mark, since it often mistook the change from one guest to another. As it's run here, 30 levels of 3d metals were 0.18 eV from measured ones on average, or 21% of their mean depth. Any that it didn't find in the gap (5) count as at its edge. For impurities of all sorts it missed our pass mark in Ge, since it lacked over a fifth of the levels and it often mistook the change from one guest to another: 30 levels were 24% of the gap off on average, and mostly too high. The tests of the method as it's run here weren't blind: the calculation, and our rules for which values count, were refined after results on those cases had been seen, though nothing was fitted to them."}, "values": {"host_band_gap_eV": 0.72, "stable_charges": [0], "transition_levels": []}}, "DD-RSH-CAM": {"method": {"name": "DD-RSH-CAM supercell at one k-point, with the atoms relaxed from where r²SCAN+rVV10 left them after a search in PBEsol, and also from where the other hybrid did, and corrected for its size, with r²SCAN+rVV10's changes of energy in a larger supercell of 128 atoms", "program": "Our DFT code, after the semilocal runs in VASP 6.6.1, with our own scripts for the search, the relaxations and the size correction", "known_error": "As it's run here, against 42 measured levels of 3d metals on a site (19 in Si or Ge), this method was 0.23 eV off on average, or 19% of the gap (89% at worst), where guessing mid-gap is 24% off. Any that it didn't find in the gap (7) count as at its edge. That missed our pass mark, since it often mistook the change from one guest to another. It gave no value for 3 more. As it's run here, 27 levels of 3d metals were 0.44 eV from measured ones on average, or 51% of their mean depth. We count that as a miss. Any that it didn't find in the gap (7) count as at its edge. It gave no value for 3 more, which may be the harder ones. For impurities of all sorts it missed our pass mark in Ge, since it lacked over a fifth of the levels and it often mistook the change from one guest to another: 30 levels were 23% of the gap off on average, and mostly too high. The tests of the method as it's run here weren't blind: the calculation, and our rules for which values count, were refined after results on those cases had been seen, though nothing was fitted to them."}, "values": {"host_band_gap_eV": 0.54, "stable_charges": [0], "transition_levels": []}}}, "agreement": "The functionals r²SCAN+rVV10, HSE06 and DD-RSH-CAM disagree on whether this defect can turn positive (a donor level): in r²SCAN+rVV10 it is stable at a charge of +1 and 0; in HSE06 and DD-RSH-CAM at 0. A level counts here however deep it is, and needn't dope the crystal. No level has a value in two of them. These results aren't independent: the hybrids start from r²SCAN+rVV10's structures and spins, or from each other's, and try no other charge, and r²SCAN+rVV10 takes HSE06's band edges.", "formation_energy_from_the_elements_in_mid_gap": {"about": "The guest comes from its element at 0 K, and any atom that it replaces returns to its own, so no compound limits their chemical potentials. The Fermi level is in the middle of HSE06's gap, and each method has its own lowest charge there. The elements have r²SCAN's structures and magnetic orders in each method, but for weak moments and moves worth under 0.05 eV, and any change that r²SCAN found in a larger supercell is added in each. Unless it's noted otherwise, the r²SCAN and rev-vdW-DF2 values are VASP's, shifted by our DFT code's difference from it on single points in r²SCAN. The HSE06 value comes from the same code and supercells as its levels, with no dispersion forces. The rev-vdW-DF2 value comes from single points in VASP on r²SCAN's structures and spins, at each charge within 0.5 eV of the lowest in r²SCAN. HSE06's and rev-vdW-DF2's formation energies haven't been checked against measurements. HSE06's value rests on elemental Fe, and a hybrid is poorly suited to a magnetic metal.", "r²SCAN+rVV10": {"program": "VASP, shifted towards our DFT code", "charge": 0, "energy_eV": 1.59}, "HSE06": {"program": "our DFT code", "charge": 0, "energy_eV": 0.44, "by_charge_with_fermi_level_at_valence_band_top_eV": {"0": 0.44}}, "rev-vdW-DF2": {"program": "VASP, shifted towards our DFT code", "charge": 0, "energy_eV": 1.94}, "agreement": {"on_the_sign": "they agree", "spread_eV": 1.5, "spread_as_percent_of_the_mean_size": 113}}, "explaining_quantities": {"about": "These are for the first supercell, and the charges that came out stable, except those whose energy is only an estimate. Each functional relaxes from the last one's structure, and stops once it's predicted to gain under 8 meV more (16 in r²SCAN, after its first step), so distances may be a few hundredths of an Å off its own minimum, or still the last one's. One k-point can split bonds that should be equal, by as much as 6% for a soft centre in a narrow gap, and so a splitting of that size doesn't show a real distortion. A guest's move off its site may be false too. Orbitals are Kohn–Sham ones at the supercell's one k-point, which misses the band edges, and count from that functional's own valence-band top with no correction for the cell's charge, so they aren't transition levels. The nearest atoms needn't all be bonded.", "host_band_edges_on_r²SCAN+rVV10's_structure_with_the_mean_potentials_aligned": {"r²SCAN+rVV10": {"valence_band_top_eV": 0.0, "conduction_band_bottom_eV": 0.57}, "HSE06": {"valence_band_top_eV": -0.12, "conduction_band_bottom_eV": 0.6}}, "host_static_permittivity_in_r²SCAN_principal_values": [215.4, 215.4, 215.4], "r²SCAN+rVV10": {"moments_and_shares": "within VASP's atomic spheres", "nearest_atoms_of_the_replaced_atom_Å": {"Se": [3.07, 3.07, 3.07, 3.07, 3.07, 3.07]}, "by_charge": {"+1": {"nearest_atoms_Å": {"Se": [2.47, 2.47, 2.48, 2.48, 3.6, 3.6]}, "guest_off_its_site_Å": 0.53, "largest_move_of_a_host_atom_Å": 0.69, "the_cell's_moment_μB": 5, "moment_on_the_guest_μB": 3.68, "highest_filled_orbital": {"eV": -0.39, "percent_on_the_guest": 2}, "lowest_empty_orbital": {"eV": 0.28, "percent_on_the_guest": 82}}, "0": {"nearest_atoms_Å": {"Se": [2.56, 2.56, 2.56, 2.56, 3.58, 3.58]}, "guest_off_its_site_Å": 0.59, "largest_move_of_a_host_atom_Å": 0.59, "the_cell's_moment_μB": 4, "moment_on_the_guest_μB": 3.45, "highest_filled_orbital": {"eV": 0.13, "percent_on_the_guest": 83}, "lowest_empty_orbital": {"eV": 0.91, "percent_on_the_guest": 33}}}}, "HSE06": {"moments_and_shares": "Hirshfeld's and Voronoi's, in our DFT code", "nearest_atoms_of_the_replaced_atom_Å": {"Se": [3.07, 3.07, 3.07, 3.07, 3.07, 3.07]}, "by_charge": {"0": {"nearest_atoms_Å": {"Se": [2.57, 2.58, 2.6, 2.6, 3.51, 3.51]}, "guest_off_its_site_Å": 0.49, "largest_move_of_a_host_atom_Å": 0.56, "the_cell's_moment_μB": 4, "moment_on_the_guest_μB": 3.62, "highest_filled_orbital": {"eV": -0.43, "percent_on_the_guest": 1}, "lowest_empty_orbital": {"eV": 1.13, "percent_on_the_guest": 0}}}}, "DD-RSH-CAM": {"moments_and_shares": "Hirshfeld's and Voronoi's, in our DFT code", "nearest_atoms_of_the_replaced_atom_Å": {"Se": [3.07, 3.07, 3.07, 3.07, 3.07, 3.07]}, "by_charge": {"0": {"nearest_atoms_Å": {"Se": [2.62, 2.63, 2.66, 2.67, 3.3, 3.31]}, "guest_off_its_site_Å": 0.33, "largest_move_of_a_host_atom_Å": 0.49, "the_cell's_moment_μB": 4, "moment_on_the_guest_μB": 3.78, "highest_filled_orbital": {"eV": -0.47, "percent_on_the_guest": 0}, "lowest_empty_orbital": {"eV": 0.95, "percent_on_the_guest": 0}}}}}, "structure": {"host": {"relaxed_in": "r²SCAN+rVV10", "relaxed_by": "our DFT code", "cell": {"a": 6.141}, "sites": [["Pb", "4a", 0, 0, 0], ["Se", "4b", 0.5, 0.5, 0.5]], "starting_structure": "a measured one from the Crystallography Open Database"}, "defect_in_r²SCAN+rVV10": {"supercell_vectors_Å": [[9.211, 0.0, -9.211], [0.0, 9.211, -9.211], [9.211, 9.211, 0.0]], "the_16_nearest_atoms_from_the_guest_by_charge_Å": {"+1": [["Se", 2.44, 0.0, -0.35], ["Se", -0.35, 0.0, 2.44], ["Se", -0.46, -2.39, -0.46], ["Se", -0.46, 2.39, -0.46], ["Se", -3.57, 0.0, -0.4], ["Se", -0.4, 0.0, -3.57], ["Pb", 2.8, 0.01, 2.8], ["Pb", -0.32, -3.07, 2.71], ["Pb", 2.71, -3.07, -0.32], ["Pb", 2.7, 3.09, -0.32], ["Pb", -0.32, 3.09, 2.7], ["Pb", -3.43, 0.01, 2.71], ["Pb", 2.71, 0.01, -3.43], ["Pb", -3.4, -2.99, -0.34], ["Pb", -0.33, -2.99, -3.41], ["Pb", -3.4, 3.02, -0.34]], "0": [["Se", -0.43, 2.48, -0.43], ["Se", -0.43, -2.49, -0.43], ["Se", 2.53, 0.0, -0.41], ["Se", -0.42, 0.01, 2.53], ["Se", -3.55, 0.0, -0.43], ["Se", -0.43, 0.01, -3.55], ["Pb", 2.75, 0.02, 2.75], ["Pb", -0.33, -3.05, 2.71], ["Pb", 2.72, -3.05, -0.34], ["Pb", -0.33, 3.08, 2.7], ["Pb", 2.7, 3.08, -0.34], ["Pb", 2.69, 0.02, -3.41], ["Pb", -3.41, 0.02, 2.7], ["Pb", -3.37, -2.99, -0.35], ["Pb", -0.34, -2.99, -3.38], ["Pb", -3.37, 3.03, -0.34]]}}}, "notes": {"on all the methods": ["Charges from +4 to −2 were calculated, in a supercell of 54 atoms whose images lie 13.0 Å apart. There, at one mean-value k-point, away from Γ, VASP relaxed 64 defect structures with PBEsol, and then, with r²SCAN+rVV10, the best at each charge that the defect held. A relaxation stops, often at its first step in the second functional, once it is predicted to gain under 4 meV more in the first or 8 meV in the second (16 after its first step), and that gain is counted. One that runs out of steps may have up to 50 meV left. The size correction (after Kumagai and Oba) uses a static permittivity of over 200. Of the structures in PBEsol, 24 began from random distortions, at charges of +1 and 0. Where PBEsol left other forms near the best there, the lowest few were relaxed in r²SCAN+rVV10 too. Last, one in PBEsol began from the best structure of a nearby charge. That stage found no clearly lower state that is counted. Since the first supercell's size can decide between close structures, six more of them, at charges of +1 and 0, were relaxed in r²SCAN+rVV10 in a larger one too. No clearly lower state came of that.", "An electron that might trap itself beside it wasn't sought.", "Only the nearest neighbours are listed, so longer bonds may be left out.", "Every value leaves out spin–orbit coupling, which in r²SCAN+rVV10 narrows the host's gap by 0.54 eV (95%).", "The host was relaxed with its symmetry kept. On a coarser k-mesh that both codes took, VASP's gap with the supercell's PAW files differs from our DFT code's in HSE06 by +0.020 eV (+2.7%), and in DD-RSH-CAM by +0.061 eV (+11.4%). The conduction-band bottom is set by our DFT code's gap, so depths below it from VASP's cells would change by as much against VASP's own.", "DD-RSH-CAM's share of exact exchange comes from the electronic permittivity in r²SCAN, and wasn't made self-consistent. Fitted to the screening in the random-phase approximation on r²SCAN's bands, its inverse range is 1.19 Å⁻¹.", "Spin–orbit coupling closes the host's gap in r²SCAN, or nearly does, and may invert its bands, so that gap's change may understate how far the edges move.", "The search can still miss a lower structure. In 91 settled defects of a random sample, twelve further random starting structures at each charge that they held lowered the least energy at some Fermi level by over 0.1 eV in 11, in r²SCAN's first supercell. The median of those falls was 0.4 eV (17% of the gap), and the largest 1.9 eV. Counting unstable charges too, 27 of 424 states fell by over 0.1 eV. This record's values include no such further random structures.", "These energies rest on one k-point, even in the larger supercell. ", "To scale any error here, 0.1 eV is 14% of this crystal's gap in HSE06. The tests and other runs of ours that the methods' notes cite mostly used earlier builds of the programs."], "on r²SCAN+rVV10": ["Aligned by the mean electrostatic potential, HSE06's valence-band top lies 0.12 eV below r²SCAN+rVV10's, and its conduction-band bottom 0.03 eV above r²SCAN+rVV10's, whose gap is 0.57 eV with the supercell's settings. Unless it is said below, a deep level stays put while those edges move, so its depth changes by that edge's shift.", "With r²SCAN+rVV10, VASP also relaxed the states that are stable or nearly so in a larger supercell, of 128 atoms whose images lie 17.4 Å apart, and corrected them likewise. That changed their energies by +0.27 eV at +1 and +0.25 eV at 0. Relaxations with four k-points were also run there, but one of them didn't finish, moved the far atoms too or let a carrier into a band, so these energies are the one k-point's. The results include those changes, while the structures and the relaxation that follows a capture are the first cell's. Any other charge takes the change of the nearest one that was repeated. Counting from the valence-band top, the first cell alone gave (+1/0) at 0.21 eV. A still larger cell might move the formation energy by up to as much again, either way.", "At a charge of 0, with four unpaired electrons and 94% of the atoms' spin on one Fe, it has 4 Se at 2.56 Å, where Pb had 6 Se at 3.07 Å (of which 2 Se are now 3.58 Å away), and lies 0.6 Å off the site. At a charge of +1, with five unpaired electrons and 83% of the atoms' spin on one Fe, it has 4 Se at 2.47 Å, where Pb had 6 Se at 3.07 Å (of which 2 Se are now 3.60 Å away), and lies 0.5 Å off the site.", "At a charge of +1 the defect can capture an electron from the conduction-band bottom, which frees 0.53 eV. The atoms then move, by 3.0 amu^½ Å in mass-weighted distance, and give 0.22 eV to phonons, so the emission peaks at 0.31 eV. Of that relaxation, 0.09 eV is the correction for the cell's size, mostly for the ions' polarisation beyond it. The motion and its forces are only those within the cell. By the forces that set off that motion, the phonons' mean energy is 16 meV, and so the Huang–Rhys factor is 14. That makes the band 0.14 eV wide at half its height in the cold, and 0.25 eV at 300 K. The two states' parabolas cross 0.11 eV up, which is the classical barrier to capture without light. Any error in HSE06's gap passes into these energies. Stiff modes rule the phonons' mean energy, so the Huang–Rhys factor is a lower bound. This isn't the light of a transition within Fe's own d or f shells, which wasn't calculated. In our tests of an earlier version of this method in GaN, emission peaks were 0.15 to 0.9 eV too low, or 4 to 26% of its gap. This capture's relaxation rests on one k-point in the first supercell, and has no usable check on more. ", "Where Fe has a partly filled d or f shell, its levels are less sure, since r²SCAN misplaces such a shell.", "No formation energy is given at a charge of +4 or −2, where the spin that lay lowest in PBEsol had some of its charge in a band, so that the one that was kept may be an excited state.", "The chemical potentials rest on energies at 0 K in r²SCAN+rVV10, by our DFT code, of the elements, the host and any competing phases, each relaxed within its symmetry and searched for lower magnetic states in small cells. Those phases were picked from lists of known and predicted crystals by earlier calculations and learned potentials' estimates, so one may have been missed. Unmeasured cells that seem to be only the host with a little of the guest weren't counted.", "The formation energy depends only on the difference between the two chemical potentials, and other pairs may give the same."], "on HSE06": ["Our DFT code then relaxed the perfect cell and seven of the defect's structures in HSE06, on the same lattice but without dispersion forces. The perfect cell's atoms hardly moved. The valence-band top is the perfect cell's highest level, moved by HSE06's step from its k-point to the true top, and the gap of 0.7 eV is HSE06's by our DFT code.", "At each structure's end our DFT code searched for a lower electronic state, with the net spin free. The atoms were held in that search, so it can miss a state that is lower only once they have moved. At a charge of −2 it found a state 2.25 eV lower, with a net moment of 2.0 μB, which isn't counted, since a carrier is in a band or a wide orbital there, which gains too much by exchange with itself in so small a cell.", "At a charge of 0 the defect was also relaxed from the structure and spin that it has in DD-RSH-CAM, which gave no clearly lower state that it holds tightly.", "With r²SCAN+rVV10, VASP also relaxed the states that are stable or nearly so in a larger supercell, of 128 atoms whose images lie 17.4 Å apart, and corrected them likewise. That changed their energies by +0.27 eV at +1 and +0.25 eV at 0. Relaxations with four k-points were also run there, but one of them didn't finish, moved the far atoms too or let a carrier into a band, so these energies are the one k-point's. HSE06 wasn't run in that cell, and its energies at those charges are given the same changes. Any other charge takes the change of the nearest one that was repeated.", "The defect is neutral at every Fermi level, with no level found in the gap. No positive state was found to be stable in the gap (though the crossing (+1/0) lies only 0.30 eV inside the valence band). No negative state was found to be stable in the gap.", "Counting from the valence-band top, the study from r²SCAN+rVV10's energies, in the same gap, has (+1/0) at 0.19 eV.", "At a charge of 0, with four unpaired electrons and 90% of the atoms' spin on one Fe, it has 4 Se at 2.57 to 2.60 Å, where Pb had 6 Se at 3.07 Å (of which 2 Se are now 3.51 Å away), and lies 0.5 Å off the site.", "In HSE06 some of the charge is in a band at a charge of +4, so that state is left out.", "The defect's own relaxation in HSE06 gained 0.01 eV at +1, 0.02 eV at 0 and 0.13 eV at −2.", "Where Fe has a partly filled d or f shell, its levels are less sure, since its starting structures and spins come from semilocal functionals, and a hybrid too can misplace such a shell."], "on DD-RSH-CAM": ["Our DFT code then relaxed the perfect cell and seven of the defect's structures in DD-RSH-CAM, on the same lattice but without dispersion forces. The perfect cell's atoms hardly moved. The valence-band top is the perfect cell's highest level, moved by DD-RSH-CAM's step from its k-point to the true top, and the gap of 0.5 eV is DD-RSH-CAM's by our DFT code. DD-RSH-CAM's share of exact exchange falls from 100% at short range to 6% at long range, which is the inverse of the crystal's electronic permittivity, and is half way between at 0.4 Å.", "At each structure's end our DFT code searched for a lower electronic state, with the net spin free. The atoms were held in that search, so it can miss a state that is lower only once they have moved. For the states that count it found none more than 0.03 eV lower.", "At a charge of 0 the defect was also relaxed from the structure and spin that it has in HSE06, which gave no clearly lower state that it holds tightly.", "With r²SCAN+rVV10, VASP also relaxed the states that are stable or nearly so in a larger supercell, of 128 atoms whose images lie 17.4 Å apart, and corrected them likewise. That changed their energies by +0.27 eV at +1 and +0.25 eV at 0. Relaxations with four k-points were also run there, but one of them didn't finish, moved the far atoms too or let a carrier into a band, so these energies are the one k-point's. DD-RSH-CAM wasn't run in that cell, and its energies at those charges are given the same changes. Any other charge takes the change of the nearest one that was repeated.", "The defect is neutral at every Fermi level, with no level found in the gap. No positive state was found to be stable in the gap. No negative state was found to be stable in the gap.", "Counting from the valence-band top, the study from r²SCAN+rVV10's energies, in HSE06's gap of 0.7 eV, has (+1/0) at 0.19 eV. That puts (+1/0) 0.53 eV below HSE06's conduction-band bottom.", "At a charge of 0, with four unpaired electrons and 94% of the atoms' spin on one Fe, it has 4 Se at 2.62 to 2.67 Å, where Pb had 6 Se at 3.07 Å (of which 2 Se are now 3.30 Å away), and lies 0.3 Å off the site.", "In DD-RSH-CAM some of the charge is in a band at a charge of +4 and −2, so those are left out.", "The defect's own relaxation in DD-RSH-CAM gained 0.03 eV at +1 and 0.09 eV at 0.", "Where Fe has a partly filled d or f shell, its levels are less sure, since its starting structures and spins come from semilocal functionals, and a hybrid too can misplace such a shell."]}, "run_times": ["HSE06 single point, with a search for lower states, in our DFT code (54 atoms): 526 s on 8 vCPUs (AMD EPYC).", "HSE06 relaxation, with a search for lower states, in our DFT code, 8 runs (54 atoms): 177 to 7,666 s each on 8 vCPUs (AMD EPYC, Intel Xeon).", "HSE06 band edges of the host in our DFT code (2 atoms): 6 s on 16 vCPUs (AMD EPYC).", "DD-RSH-CAM single point, with a search for lower states, in our DFT code (54 atoms): 968 s on 8 vCPUs (Intel Xeon).", "DD-RSH-CAM relaxation, with a search for lower states, in our DFT code, 8 runs (54 atoms): 617 to 11,290 s each on 8 vCPUs (Intel Xeon).", "DD-RSH-CAM band edges of the host in our DFT code (2 atoms): 7 s on 16 vCPUs (AMD EPYC).", "HSE06 single point of a reference in our DFT code, 2 runs (1 atoms): 17 to 43 s each on 8 vCPUs (AMD EPYC, Intel Xeon).", "r²SCAN+rVV10 single point, with a search for lower states, in our DFT code, 3 runs (54 atoms): 74 to 419 s each on 8 vCPUs (Intel Xeon).", "r²SCAN+rVV10 single point of a reference in our DFT code, 2 runs (1 atoms): 3 to 4 s each on 8 vCPUs (AMD EPYC)."]}